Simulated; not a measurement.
{"formula": "Li2CaIrCl8", "space_group": "P-1", "property": "relaxed structure and formation energy", "method": {"name": "r²SCAN+rVV10", "program": "Our DFT code, and our DFT code for spin–orbit coupling, in r²SCAN's locally collinear form"}, "notes": ["The values with spin–orbit coupling rest on a further run, with no atom moved and the spins started along c. All the others leave it out. In our tests on six compounds, our DFT code and VASP differed by 0.01 eV per atom on average in the coupling's effect on the formation energy.", "The hull is built from a list of measured and predicted phases of these elements, in the same method. Most of those were relaxed by a learned potential and then loosely by DFT, which in a few left the potential's cell as it was.", "In our tests the cohesive energies of 22 transition metals missed by 0.4 eV per atom on average, and a compound carries its elements' errors in proportion.", "A label such as Cl1 counts that element's sites, in the structure's order.", "The formation energy is relative to bcc Li, fcc Ca, fcc Ir and Cl₂ molecules.", "Our list of phases has no other structure of this formula, so none was compared.", "Its gap is called direct or indirect in the zone of the magnetic cell, which is twice as large as the crystal's primitive cell and folds its bands.", "Without a U, the gap in r²SCAN+rVV10 of a compound with moments on an open d shell can be several times too narrow.", "The magnetic orders were compared without spin–orbit coupling, which is strong on Ir, and can change which is lowest.", "r²SCAN+rVV10 can choose the wrong magnetic order, or give one to a crystal that really has none."], "values": {"formation_energy_eV_per_atom": -1.651, "energy_above_hull_meV_per_atom": 43, "cohesive_energy_eV_per_atom": 3.61, "band_gap_eV": 0.46, "gap_is_direct": false, "least_direct_gap_eV": 0.5, "density_g_per_cm3": 3.19, "volume_Å3_per_atom": 22.96, "magnetic_order": "antiferromagnetic", "kind_of_order_is_decided_in_this_method": true, "net_moment_μB_per_formula_unit": 0.0, "formation_energy_with_spin_orbit_eV_per_atom": -1.663, "band_gap_with_spin_orbit_eV": 0.52, "dimensions_of_bonding": 3, "is_polar": false, "nearest_neighbours_Å": {"Ir–Cl": 2.31, "Li–Cl": 2.32, "Ca–Cl": 2.67}, "neighbours": {"Li": "4 Cl at 2.32 to 2.46 Å [LiCl₄, with angles of 97 to 127°]", "Ca": "6 Cl (2 at 2.67, 2 at 2.78 and 2 at 2.81 Å) [CaCl₆ octahedron, angles 73 to 107°]", "Ir": "6 Cl (2 at 2.31, 2 at 2.32 and 2 at 2.37 Å) [IrCl₆ octahedron]", "Cl1": "1 Ir at 2.37 Å, 1 Li at 2.46 Å and 1 Ca at 2.81 Å", "Cl2": "1 Ir at 2.32 Å and 1 Ca at 2.78 Å", "Cl3": "1 Ir at 2.31 Å and 1 Li at 2.38 Å", "Cl4": "2 Li at 2.32 and 2.33 Å (83° apart) and 1 Ca at 2.67 Å"}, "shortest_distances_of_other_pairs_Å": {"Li–Li": 3.09, "Ca–Ir": 3.88, "Li–Ir": 3.94}, "lowest_mixture_of_other_formulas": [{"formula": "Li2IrCl6", "space_group": "Pnnm", "share_of_atoms": 0.75, "formation_energy_eV_per_atom": -1.323, "structure_is_by_analogy": true}, {"formula": "CaCl2", "space_group": "Pbca", "share_of_atoms": 0.25, "formation_energy_eV_per_atom": -2.808, "structure_is_by_analogy": true}], "energy_above_that_mixture_meV_per_atom": 43}, "structure": {"cell": {"a": 6.155, "b": 6.262, "c": 7.753, "alpha": 69.96, "beta": 88.2, "gamma": 79.17}, "sites": [["Li", "2i", 0.4601, 0.3337, 0.1929], ["Ca", "1a", 0, 0, 0], ["Ir", "1b", 0, 0, 0.5], ["Cl", "2i", 0.0793, 0.2625, 0.2139], ["Cl", "2i", 0.1282, 0.2214, 0.6472], ["Cl", "2i", 0.3512, 0.783, 0.5176], ["Cl", "2i", 0.4036, 0.7364, 0.0691]], "relaxed_in": "r²SCAN+rVV10", "before_relaxation": {"source": "a calculated one from the Alexandria database", "space_group": "P-1", "cell": {"a": 6.371, "b": 6.727, "c": 7.904, "alpha": 68.95, "beta": 86.53, "gamma": 77.93}, "sites": [["Li", "2i", 0.4568, 0.3382, 0.192], ["Ca", "1a", 0, 0, 0], ["Ir", "1b", 0, 0, 0.5], ["Cl", "2i", 0.0976, 0.2339, 0.2143], ["Cl", "2i", 0.1242, 0.2053, 0.6435], ["Cl", "2i", 0.339, 0.7801, 0.5285], ["Cl", "2i", 0.3849, 0.7254, 0.0647]]}}, "notes_on_the_results": {"notes": ["DFT reaches this structure both by itself and after a learned potential has taken the relaxation's first steps. No distortion of lower symmetry was looked for, except any that an order of spins or orbitals brings, so the crystal may be unstable against one.", "Through its 4 Cl, Li shares an edge with 1 Li, and corners with 3 Ca and 2 Ir. Through its 6 Cl, Ca shares edges with 2 Ir, and corners with 6 Li. Through its 6 Cl, Ir shares edges with 2 Ca, and corners with 4 Li.", "The CaCl₂ in the mixture lies 10 meV per atom below a measured form, which is in space group Pnnm (COD 1011280).", "Spin–orbit coupling takes its largest spin moment from 0.49 to 0.26 μB.", "The two runs' gaps are 0.54 eV with the coupling and 0.48 eV without it, and the gap that is given adds that change to the ground state's own. The spins' common axis was held where it started, and another may be lower in energy.", "With spin–orbit coupling, Ir's spin density can point many ways within each atom, and r²SCAN has no unique form for that. The run with it takes the locally collinear form, which follows the spin's direction at each point. The gap and Ir's spin can depend strongly on that choice, and on the code. The projected form, which is our DFT code's default and takes only the spin along one axis, tends to give narrower gaps, and the multicollinear form wider ones. None is known to be the most accurate. We haven't tested this form's energies or densities of states against another code."], "on_the_method": {"known_error": "On compounds with a large volume per atom in our tests, it missed measured formation enthalpies by 0.06 eV per atom and volumes by 1.7% on average. Its competing phases and elements may have used any of our builds. Put on one zero, their energies agreed within 0.13 meV per atom in nine of ten, but about one magnetic run in fifty ended in another state."}}, "run_times": {"relaxation_and_ground_state": ["The learned potential PET-MAD, first guess at the structure, which DFT may not use (12 atoms): 12 s on 4 vCPUs (AMD EPYC).", "Our DFT code, r²SCAN+rVV10 single point, 26 runs: from 7 s (12 atoms, 80 k-points, spin-polarised, light settings) to 32 s (24 atoms, 48 k-points, spin-polarised, light settings) on 16 vCPUs, summing to 7.7 min.", "Our DFT code, r²SCAN+rVV10 relaxation, 3 runs (12 atoms, spin-polarised): from 10 s (36 k-points, 2 steps) to 29 s (72 k-points, 6 steps) on 16 vCPUs (Intel Xeon), summing to 60 s.", "Our DFT code, r²SCAN+rVV10 single point with band energies, 2 runs (24 atoms, 72 k-points, spin-polarised): 52 s (bands at 143 k-points) and 63 s (bands at 68 k-points) on 16 vCPUs.", "Our DFT code, r²SCAN+rVV10 single point with band energies (24 atoms, 24 k-points, bands at 13 k-points, spin-polarised): 37 s on 16 vCPUs (Intel Xeon).", "Our DFT code, r²SCAN+rVV10+SOC single point with band energies (24 atoms, 24 k-points, bands at 13 k-points, with a search for the band edges over many further k-points): 3.5 min on 16 vCPUs (Intel Xeon).", "Together these used 3.9 vCPU-hours."]}}